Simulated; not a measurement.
{"formula": "KHfCl14", "space_group": "P1", "property": "magnetic ground state among collinear orders", "method": {"name": "r²SCAN+rVV10", "program": "dft", "known_error": "On insulators without a U in our tests, it told rightly whether a magnet has a net moment or is an antiferromagnet in 124 of 135, missed measured ordered moments by 0.4 μB on average, and gave an order to 9 of 22 that really have none. Its competing phases and elements may have used any of our builds. Put on one zero, their energies agreed within 0.13 meV per atom in nine of ten, but about one magnetic run in fifty ended in another state."}, "notes": ["The moments are spins alone, and a site's is that within a sphere whose radius is about 0.4 of its atom's shortest bond.", "A label such as Cl1 counts that element's sites, in the structure's order.", "The values with spin–orbit coupling rest on a further run, with no atom moved and the spins started along c. All the others leave it out.", "DFT overbinds the Cl₃⁻ ion. In our test of the free ion, Cl⁻ and Cl₂ bind by 1.07 eV in CCSD(T), but by 1.50 in r²SCAN and 1.29 in HSE06. So a crystal that holds it can seem more stable than it is, by about that difference for each ion. In our tests on three salts of Br₃⁻ and I₃⁻, which are measured from the solid halogens, r²SCAN and HSE06 differed by under 0.1 eV, against 0.6 to 0.7 for those of F₃⁻."], "caution": "Some of these results are doubtful; see the notes after them.", "structure": {"cell": {"a": 6.906, "b": 7.599, "c": 10.943, "alpha": 103.46, "beta": 106.79, "gamma": 111.41}, "sites": [["K", "1a", 0, 0, 0], ["Hf", "1a", 0.3498, 0.8123, 0.8291], ["Cl", "1a", 0.1576, 0.8023, 0.2122], ["Cl", "1a", 0.0116, 0.5919, 0.8471], ["Cl", "1a", 0.0111, 0.5193, 0.5786], ["Cl", "1a", 0.0794, 0.5411, 0.4129], ["Cl", "1a", 0.1843, 0.0226, 0.7675], ["Cl", "1a", 0.404, 0.4045, 0.2525], ["Cl", "1a", 0.4138, 0.4707, 0.0818], ["Cl", "1a", 0.4002, 0.3408, 0.5077], ["Cl", "1a", 0.502, 0.5755, 0.869], ["Cl", "1a", 0.4964, 0.1479, 0.5743], ["Cl", "1a", 0.5814, 0.0507, 0.0581], ["Cl", "1a", 0.595, 0.8931, 0.7102], ["Cl", "1a", 0.78, -0.0027, 0.4182], ["Cl", "1a", 0.9013, 0.8646, 0.2842]], "relaxed_in": "r²SCAN+rVV10", "starting_structure": "a calculated one from the Alexandria database"}, "values": {"magnetic_order": "ferromagnetic", "kind_of_order_is_decided_in_this_method": false, "net_moment_μB_per_formula_unit": 1.0, "magnetisation_T": 0.025, "site_moments_μB": {"Cl1": 0.25, "Cl10": 0.03, "Cl13": 0.18, "Cl14": 0.2}, "with_spin_orbit": {"sizes_of_spin_moments_μB": {"Cl": {"from": 0.0, "to": 0.25}}, "net_spin_moment_μB_per_formula_unit": 1.0}, "without_it_on_the_same_k_points": {"sizes_of_spin_moments_μB": {"Cl": {"from": 0.0, "to": 0.25}}, "net_spin_moment_μB_per_formula_unit": 1.0}}, "ground_state": {"method": "r²SCAN+rVV10", "program": "dft", "energy_above_hull_meV_per_atom": 107}, "notes_on_the_results": {"notes": ["A second start reached a lower form with another magnetic state, so the kind of order isn't decided.", "The crystal's relaxation moved far from the starting structure.", "Started from a learned potential's guess instead, DFT relaxes the crystal into another form, with space group P1 and 28.12 Å³ per atom, which is 30 meV per atom lower, and which the energy above the hull doesn't count. That form is antiferromagnetic, with moments of up to 0.34 μB within atomic spheres.", "The magnetic order is undecided, since the lowest states are too close to rank with confidence. One of them has opposed spins and no net moment, and the values are for another.", "This is the lowest state found from 36 collinear starts. With the full k-points, and relaxed only where that promised a gain, the best other state, in which the share of pairs that are opposed is none of Cl1–Cl13 at 3.74 Å, none of Cl13–Cl14 at 6.89 Å and all of Cl1–Cl13 at 8.38 Å, lies within 0.1 meV per magnetic atom of it. The atoms that count as magnetic here are 21% of the Cl.", "Where a spin is spread over several atoms, as here, the gap in r²SCAN+rVV10 was typically about half of HSE06's in our tests."]}}